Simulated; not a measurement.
{"formula": "La8Ir3PdTe4", "space_group": "R-3m", "property": "optical response and colour of a metal", "method": {"name": "r²SCAN+rVV10", "program": "dft", "known_error": "In our tests on 21 metals, its reflectance near 633 nm missed the measured one by 4 percentage points in the median, but by 19 to 28 in copper, TiN and AuAl₂, and in an earlier test by 38 in VN."}, "notes": ["The spectrum is that of independent particles, without local fields or spin–orbit coupling. The free electrons' damping isn't calculated, but taken as 0.1 eV. The transitions between bands are smeared by 0.1 eV, and their lifetimes, which would smooth peaks and dips, are left out.", "A reflectance is a flat surface's at normal incidence, and the colour is that of its mirror reflection in daylight. They and ε are means over polarisations. The film is free-standing and has that mean ε, and the sunlight is AM1.5G. The sphere is far smaller than the wavelength, and a value for a range is a mean over photon energy. The dip is the lowest clear local minimum from 390 to 750 nm, and its place is only rough.", "r²SCAN+rVV10 misplaces the f levels of La, so the transitions from or to them are unreliable.", "The lowest plasmon is taken as the first energy at which ε₁ rises through zero with an ε₂ under 2, or under 5 if that zero is sharp. The strongest peak of energy loss can lie far higher. Over 8 eV ε₁ often grazes zero, so the plasmon can be many eV wide, and another zero could have counted. Its energy hasn't been tested against measurement."], "structure": {"cell": {"a": 8.565, "c": 22.81}, "sites": [["La", "6c", 0, 0, 0.2366], ["La", "18h", 0.1618, 0.8382, 0.0963], ["Ir", "9d", 0.5, 0, 0.5], ["Pd", "3b", 0, 0, 0.5], ["Te", "3a", 0, 0, 0], ["Te", "9e", 0.5, 0, 0]], "relaxed_in": "r²SCAN+rVV10", "starting_structure": "a calculated one from the Alexandria database"}, "values": {"unscreened_plasma_energy_of_free_electrons_eV": 3.42, "least_unscreened_plasma_energy_over_polarisations_eV": 3.33, "polarisation_of_plasmon_and_onset": "none, as they are those of the mean ε", "lowest_plasmon_eV": 12.3, "interband_onset_eV": null, "reflectance_percent": {"450 nm": 43, "550 nm": 35, "633 nm": 32, "650 nm": 30}, "permittivity_at_633_nm": {"ε1": 11, "ε2": 5.4}, "dip_in_reflectance": {"wavelength_nm": 740, "reflectance_percent": 24}, "interband_ε2": {"0.5 eV": 9.1, "0.75 eV": 9.6, "1 eV": 9.2, "1.25 eV": 8.7, "1.5 eV": 6.3, "2 eV": 6.1, "3 eV": 17, "5 eV": 9.2}, "colour_CIELAB": {"L*": 66, "a*": 0, "b*": -9, "C*": 9}, "sunlight_absorbed_by_an_opaque_piece_percent": 61, "daylight_through_a_10_nm_film_percent": 42, "width_of_hyperbolic_range_eV": 0.0, "absorption_of_a_small_sphere_in_water_um2_per_um3": {"400 to 700 nm": 8.1, "700 to 1350 nm": 9.6}, "mean_interband_ε2_from_800_to_2500_nm": 8.7}, "ground_state": {"method": "r²SCAN+rVV10", "program": "dft", "energy_above_hull_meV_per_atom": 39, "magnetic_order": "none"}, "notes_on_the_results": {"notes": ["The free electrons' plasma energy is 3.42 eV (3.3 across c and 3.6 along c). The mean ε₁ first rises through zero at 1.05 eV, but with an ε₂ of 9.5 that is too damped to count as a plasmon. The lowest zero that is sharp, or has little loss, is the plasmon at 12.30 eV.", "Up to 8 eV, the mean ε₂ of the transitions between bands has a local peak of 17 at 3.0 eV. It is already over 1 at 0.3 eV, the lowest energy that is looked at, so no onset is given. A clear window, in which it stays under 1 just above the plasmon, is looked for only where the plasmon lies under 5 eV.", "Between 0.5 and 5 eV, a small sphere of it in water absorbs with its most prominent peak at 1.52 eV, where its cross-section for each volume is 11 μm² per μm³ and ε is 2.4 + 7.2i for the polarisation that absorbs most. By 5 eV that cross-section has risen further, to 51. The sphere's plasmon needs ε₁ near −3.5 and a small ε₂.", "From 3.62 eV to 3.97 eV, ε₁ is negative for one polarisation and positive for another, and that is the widest of several such stretches. But to count as hyperbolic it has to be larger in size than ε₂ in both, and no such range is 0.05 eV wide. Within that stretch it comes nearest at 3.80 eV, where ε is −2.1 + 11i across c and 3.9 + 11i along c."]}, "run_times": {"this_property": ["r²SCAN+rVV10 single point with independent-particle optics (16 atoms, 5×5×5 k-mesh, 358 bands, k·p interpolation between the k-points): 2.6 min on 16 vCPUs (Intel Xeon)."]}}